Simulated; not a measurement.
{"formula": "RuSi", "space_group": "Immm", "property": "surface energy and work function", "of": {"face": "(0 1 1)", "termination": "Si, with Ru at 0.19 Å beneath it as cut"}, "method": {"name": "r²SCAN on a slab", "program": "dft", "known_error": "In our r²SCAN tests, work functions were 0.2 eV too low on average and up to 0.7 (37 faces of 16 crystals), and five elements' mean surface energies within 21% of measurement; compounds' are untested."}, "notes": ["The surface stress is rough: in our test on one face of a metal, it went from 0.8 to 1.9 N/m with the mesh and the thickness.", "The cut breaks 15.5 Ru–Ru (2.95 Å), 15.5 Ru–Si (2.43 Å) and 7.7 Si–Si (2.43 Å) bonds per nm², for the two new faces together.", "The slab is bare and stoichiometric. A learned potential (PET-OMat) chose its cut and starting positions, from which r²SCAN relaxed it. A reconstruction may have been missed, and no other thickness was tried."], "structure": {"cell": {"a": 2.939, "b": 4.988, "c": 7.247}, "sites": [["Ru", "4i", 0, 0, 0.2909], ["Si", "4g", 0, 0.2436, 0]], "relaxed_in": "r²SCAN", "starting_structure": "a calculated one from the Alexandria database", "slab": {"atoms": 16, "thickness_A": 16.4, "surface_cell": {"a": 2.94, "b": 4.64, "gamma": 71.5}}}, "values": {"surface_energy_J_per_m2": 1.81, "work_function_eV": 5.07, "tensile_surface_stress_averaged_over_directions_N_per_m": 3.3, "outer_atoms_move_out_from_slab_middle_A": {"Si": 0.04}}, "ground_state": {"method": "r²SCAN", "program": "dft", "energy_above_hull_meV_per_atom": 45, "magnetic_order": "none"}, "notes_on_the_results": {"notes": ["The remaining notes are on the crystal's structure and ground state.", "The crystal lies 45 meV per atom above another structure of this formula, one from the Materials Project in space group P2_13."]}, "run_times": {"this_property": ["The learned potential PET-OMat, first guess at the structure, which DFT may not use (4 atoms): 8 s on 4 vCPUs (AMD EPYC).", "The learned potential PET-OMat, screening and relaxations of candidate slabs, 3 runs (at most 112 atoms): from 24 s (1 face) to 1.7 min (13 faces) on 16 vCPUs (AMD EPYC), summing to 2.6 min.", "r²SCAN relaxation in a fixed cell, 3 runs (cell with vacuum): from 14 s (16 atoms, 104 k-points, 4 steps) to 23 s (24 atoms, 64 k-points, 4 steps) on 16 vCPUs (AMD EPYC), summing to 60 s.", "r²SCAN single point, 3 runs (cell with vacuum): from 18 s (16 atoms, 209 k-points) to 25 s (24 atoms, 144 k-points) on 16 vCPUs (AMD EPYC), summing to 67 s.", "r²SCAN single point, 3 runs (4 atoms): from 30 s (3,744 k-points) to 85 s (5,776 k-points) on 4 vCPUs (AMD EPYC), summing to 2.6 min.", "Together these used 86 vCPU-minutes.", "These runs were for 3 cuts of its faces together."]}}